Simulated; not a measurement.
{"formula": "C10H18N2NiO8", "space_group": "P2_1/c", "property": "band gap", "method": {"name": "HSE06, without phonons or spin–orbit coupling", "program": "dft", "known_error": "In our tests on 44 magnetic insulators of 3d metals, HSE06 missed the measured gap, mostly an edge of absorption, by 0.7 eV on average, and was usually too wide."}, "notes": ["The least direct gap is taken within one spin.", "Excitations within a partly filled d shell can absorb light far below this gap.", "Coordinates of k are in the reciprocal axes of the conventional cell.", "The remaining notes are on the crystal's structure and ground state.", "r²SCAN+rVV10 can choose the wrong magnetic order, or give one to a crystal that really has none."], "caution": "The crystal's structure or ground state is in some doubt; see the notes after the results.", "structure": {"cell": {"a": 8.247, "b": 11.813, "c": 7.829, "beta": 114.63}, "sites": [["N", "4e", 0.4239, 0.2153, 0.0297], ["H", "4e", 0.1234, 0.6583, 0.7444], ["H", "4e", 0.1155, 0.7037, 0.5513], ["H", "4e", 0.1566, 0.2389, -0.0543], ["H", "4e", 0.3227, 0.1254, 0.4204], ["H", "4e", 0.3119, 0.6835, 0.2869], ["H", "4e", 0.3751, 0.6269, 0.5147], ["H", "4e", 0.4531, 0.562, 0.3585], ["H", "4e", 0.5265, 0.1234, 0.6309], ["H", "4e", 0.4713, 0.6613, 0.0862], ["Ni", "2a", 0, 0, 0], ["C", "4e", 0.0063, 0.0344, 0.3805], ["C", "4e", 0.0327, 0.5788, 0.9657], ["C", "4e", 0.2631, 0.1755, -0.0018], ["C", "4e", 0.4199, 0.6423, 0.4037], ["C", "4e", 0.451, 0.1664, 0.4974], ["O", "4e", 0.0152, 0.0789, 0.2397], ["O", "4e", 0.0735, 0.6739, 0.9246], ["O", "4e", 0.1476, 0.637, 0.6346], ["O", "4e", 0.2344, 0.075, 0.0248]], "relaxed_in": "r²SCAN+rVV10", "starting_structure": "a measured one from the Crystallography Open Database"}, "values": {"band_gap_eV": 4.41, "gap_type": "between opposite spins", "valence_top_at": "zone-boundary point k = (0.5, 0, 0)", "conduction_bottom_at": "zone-boundary point k = (0.5, 0, 0)", "least_direct_gap_eV": 4.45, "least_direct_gap_at": "Γ"}, "ground_state": {"method": "r²SCAN+rVV10", "program": "dft", "energy_above_hull_meV_per_atom": 180, "band_gap_eV": 2.81, "magnetic_order": "ferromagnetic", "kind_of_order_is_decided_in_this_method": false}, "notes_on_the_results": {"notes": ["The valence top is in the majority spin, and the conduction bottom in the other.", "The remaining notes are on the crystal's structure and ground state.", "The crystal's relaxation moved far from the starting structure.", "Its volume ends 5% smaller than in the measured structure from which it began. The calculation leaves out thermal and zero-point expansion.", "The magnetic order is undecided, since the lowest states are too close to rank with confidence. The spins lie 7.1 Å or more apart and hardly couple, so they would be paramagnetic at all but the lowest temperatures.", "The gap depends on the order: in r²SCAN+rVV10 and on the same k-points, another state, with opposed spins and no net moment, has a gap that is 0.12 eV wider."]}, "run_times": {"this_property": ["HSE06 single point with band energies (78 atoms, 12 k-points, bands at 6 k-points, spin-polarised): 77 s on 32 vCPUs (AMD EPYC)."]}}